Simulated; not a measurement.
{"title": "A matched pair for the selective deposition of Ru: RuO₄, with BuSH as the inhibitor, on Ru(0001) and on SiO₂", "precursor": "RuO₄ [ruthenium tetroxide]", "inhibitor": "BuSH [butanethiol]", "co-reactant": "H₂ [hydrogen]", "series": ["Selective deposition: each precursor, after BuSH [butanethiol], on two surfaces. The first is bare Ru(0001), and the second is amorphous SiO₂ with 4.1 OH per nm²", "Selective deposition: RuO₄ [ruthenium tetroxide], after each inhibitor, on two surfaces. The first is bare Ru(0001), and the second is amorphous SiO₂ with 4.1 OH per nm²"], "method": "Plane-wave PAW DFT, on periodic slabs. Learned potentials quenched any glass and proposed the poses and paths, and r²SCAN+rVV10 refined the lowest, so it gives the structures, bond lengths and charges. The other functionals' energies are single points on those structures, with hybrids only where the slab has a gap. A lower pose or path may exist, and only a few sorts of first reaction were searched. On a layer those were up to three sorts at what is left of the surface, and one attack on the inhibitor.", "known_errors": "Such calculations failed our test of whether they predict a measured selectivity. A kinetic rule, which we fixed beforehand, turned their energies into a call of growth on one surface, on the other, or with no selectivity. It was right for 22 of 50 published cases (44%), where always saying “no selectivity” is right for 25. Of the 25 selective cases it got 6 and had 3 backwards, and it called 9 of the other 25 selective. Where all the functionals agreed it was right for 19 of 38. On 24 further cases it got 11, as does that same guess. This tests the slabs, the energies and that rule together, and says nothing of any one energy's accuracy. The simpler comparisons of rates that are given here weren't tested themselves, and neither they nor the methods' agreement should be read as a forecast of whether or where a film grows. Each surface is one small, ideal patch, which is taken to stay as it is. A rate is that of the most reactive site that was found, however scarce, so a face with few such sites can seem as reactive as one with many. Steps, grain boundaries, dirt, later reactions, the precursor's decomposition in the gas and the growth of nuclei are left out, so a ratio of first steps' rates isn't a film's selectivity. This method's transition states missed our check against measurements: r²SCAN+rVV10 put 18 of 19, mostly of small molecules on silicon and metals, lower against the gas than experiments do, and was off by 0.38 eV on average (76% of their mean size, or 3.7 decades in a rate at 250 °C), and rev-vdW-DF2 by 0.30 eV (59%). A second check judged r²SCAN+rVV10's mean errors by pass marks that we fixed beforehand. Its measurements are mostly of small molecules, and its desorptions mostly of weakly bound ones, near 200 K. The 55 free-energy barriers to desorption from metals were 22% off, mostly too high, which passes, but is no better than guessing one value for all (rev-vdW-DF2 was 30% off, mostly too low, and misses). Without Au and Ag r²SCAN+rVV10's error is 32%, which would miss. The 31 on bare oxides and graphite were 18% off, which passes (rev-vdW-DF2 was 29% off, and misses). The 20 prefactors of desorption were 1.5 decades off, mostly too high, which only just passes, but is no better than guessing one value for all. The 16 free-energy barriers to a first reaction on metals were 26% off, mostly too low, which misses (rev-vdW-DF2 was 26% off, mostly too low, and misses). The 14 free-energy barriers to a layer's decomposition on metals were 51% off, mostly too high, which misses, and is no better than guessing one value for all (rev-vdW-DF2 was 50% off, and misses). The worst was four times too high, in a perfect layer that left its fragments no free site, and 3 more layers gave no value. The 10 chances that a precursor reacts at a collision were 4.2 decades off, too high in 8, which misses, and is no better than guessing one value for all (rev-vdW-DF2 was 4.0 decades off, too high in 8, and misses). About half of those references are our estimates from the dose that saturates a face, whereas the calculation is for its best site. The 12 chances that H₂ or CH₄ reacts at a collision with a metal were 1.6 decades off, too high in 12, which passes (rev-vdW-DF2 was 1.0 decades off, too high in 10, and passes). The 43 full layers' densities were 27% off, which misses. On metals the outcome was right for 42 of 43 molecules that react on heating, and 18 of 27 that leave whole, which misses. Another 5 of its slowest cases hadn't ended. No rate was checked for a precursor of Mo, Ru or Hf, on a native oxide, or for any precursor on a layer. The SiO₂ slab isn't in its lowest form. The values here count from the slab as it was prepared, unless they say otherwise.", "definitions": "Energies are electronic ones, in eV, with no zero-point term. A binding energy, a top and a reaction energy count from the surface and the molecule apart, and are negative where they lie lower. A reaction's top is its highest saddle, or what stands in for one, and its products may lie higher still. Its barrier is that top above the whole molecule's bound state, as it's given. No barrier was searched between that state and the gas or a path's start, so the desorption barrier is taken as the binding's size. A reaction's values are those of the site where its path was followed, and its product may lie lower at another. A table of the fastest reaction's rates takes each method's own fastest at each temperature. But on a layer each reaction's way in from the gas was followed too, and gives the top where it's the harder step. A layer's loss counts from the intact layer, with any co-reactant apart. It's that of one of the better-held molecules, so a weaker one may go sooner, and the last ones later. A method that has no value for it is given r²SCAN+rVV10's in the fates. Those and the uptakes are a freshly dosed layer's, before any co-reactant. A star marks what is bound to the surface, and ·H a molecule or ligand that has taken up a hydrogen.", "rates": {"about": "Rates are by transition-state theory, from each named method's energies on r²SCAN+rVV10's structures, with a value for each temperature. The spread is the range of the methods' logarithms. rev-vdW-DF2 and optB88-vdW are close kin, so their agreement shows little. Gases are ideal, with their translation, rigid rotation, symmetry number and spin. Calculated vibrations are r²SCAN+rVV10's harmonic ones, of the whole molecule and of the surface's light atoms that it engages. A small imaginary one counts as real, and any under 50 cm⁻¹ is raised to that. Vibrations from the clean face are r²SCAN+rVV10's harmonic ones for the same sort of state without the inhibitor, so they leave out any entropy that crowding takes. Estimated vibrations come from a rule of ours, which turns a gas's rigid motions into soft vibrations and is fitted to calculated ones, so their prefactors are only typical ones. On 919 calculated states, most of them outside that fit, it misses the free energy's thermal part by 12% on average (about 13-fold in a rate at 280 °C), and by far more with bulky ligands, so it's shifted to match a like calculated state where there is one. Every site is taken to cover 0.2 nm², to match the calculated one, to ignore its neighbours and to trap each molecule that strikes it while it's empty. Desorption follows from that by detailed balance. “At once” marks a constant over kT/h, about 10¹³ s⁻¹, where this theory fails and no spread is given. A reaction's rate is how fast an unreacted site is converted for good, if that were its only reaction. A product can fall back until its by-product leaves, or until a further step uses it up, which is assumed to take a second. Only the time that a site spends unreacted is counted, unless a reaction's note says otherwise, so a rate can exceed that step's. A reaction with no barrier, whose product lies below the bound molecule, is taken straight from the gas, with no wait as that molecule, so its rate is an upper limit. A layer's group that leaves as a molecule counts as lost only once it's in the gas. An H atom that splits off an arriving molecule on a metal is assumed not to return. The rate includes the wait for a molecule, so it can't exceed the collisions, and methods that all reach that limit may still differ on the barrier. Tunnelling, other conformers and a weakly bound molecule's free gliding are left out, so the spread isn't the whole error. These are single steps on an ideal face, and not rates of growth.", "celsius": [150, 250, 350], "pressures_Pa": {"precursor": 10, "inhibitor": 100, "co-reactant": 100}}, "surfaces": {"Ru(0001)": {"is": "bare Ru(0001)", "work_function_eV": {"r²SCAN+rVV10": 5.15}}, "SiO₂": {"is": "amorphous SiO₂ with 4.1 OH per nm²", "note": "This is one patch of 1.5 nm² of one glass, whose sites differ from each other and from other patches'. It has strained small rings, and hollows about 5 Å deep.", "slab's_band_edges_from_the_vacuum_eV": {"r²SCAN+rVV10": {"highest_filled": -8.15, "lowest_empty": -1.93}, "HSE06-D3(BJ)": {"highest_filled": -9.09, "lowest_empty": -1.75}}}}, "precursor_on_the_clean_surfaces": {"Ru(0001)": {"cell": "1.01 nm², 64 atoms before the gas, 3×3 k-points and 540 eV", "doubts": ["Some of these results are doubtful; see the notes after them."], "whole_molecule": {"held_by": "9 bonds between its O and the face's Ru and 1 bond between its Ru and the face's Ru", "shortest_distances_Å": {"its O to the face's Ru": 2.13, "its Ru to the face's Ru": 2.78}, "its_most_stretched_bond": "Ru–O, by 17%", "bader_charge_of_the_bound_molecule_e": -1.9, "binding_energy_eV": {"r²SCAN+rVV10": -4.76, "rev-vdW-DF2": -4.09, "optB88-vdW": -4.15, "spread": "0.67 eV (14%)"}, "vibrations": "calculated", "desorption": {"log10_prefactor_per_second_at_250_C": 16.8, "log10_rate_constant_per_second": {"r²SCAN+rVV10": [-39.2, -28.5, -21.2], "rev-vdW-DF2": [-31.1, -21.9, -15.7], "optB88-vdW": [-31.9, -22.5, -16.2], "spread": [8.1, 6.6, 5.5]}}}, "fastest_reaction_by_r²SCAN+rVV10_at_250_C": {"equation": "RuO₄ → RuO₃* + O*", "doubts": ["Some of these results are doubtful; see the notes after them."], "sort": "scission of its Ru–O bond", "lengths_at_its_top_Å": {"Ru–O, parting": 2.31}, "bader_charge_of_the_gas's_atoms_at_its_end_e": -2.4, "reaction_energy_eV": {"r²SCAN+rVV10": -5.64, "rev-vdW-DF2": -4.83, "optB88-vdW": -4.86, "spread": "0.81 eV (14%)"}, "vibrations": "calculated", "notes_on_the_results": {"doubts": ["One of its bonds parts where no saddle was located, so its saddle is that of another stage.", "Its reaction energy is that of a lower form of the product, to which no way was calculated."]}}, "notes_on_the_results": {"doubts": ["The search for poses also met a reacted state (RuO₄ → RuO₂* + O* + O*) at about -6.7 eV in r²SCAN+rVV10, below the bound molecule and every product on the surface that is given. No path to it is given, so the molecule may be held more firmly than these values and rates suggest.", "One of its paths starts from a minimum at about -5.3 eV in r²SCAN+rVV10, which lies below the bound molecule but wasn't counted as whole. A molecule that settles there is held more firmly, and may face higher barriers, than is given."]}}, "SiO₂": {"cell": "1.45 nm², 101 atoms before the gas, 1×1 k-points and 540 eV", "whole_molecule": {"held_by": "no bond or hydrogen bond, going by distances", "shortest_distances_Å": {"its Ru to the face's O": 3.24}, "bader_charge_of_the_bound_molecule_e": -0.02, "binding_energy_eV": {"r²SCAN+rVV10": -0.64, "rev-vdW-DF2": -0.49, "optB88-vdW": -0.7, "HSE06-D3(BJ)": -0.7, "ωB97M-V": -0.62, "spread": "0.21 eV (33%)"}, "vibrations": "calculated", "desorption": {"log10_prefactor_per_second_at_250_C": 15.2, "log10_rate_constant_per_second": {"r²SCAN+rVV10": [8.9, 10.1, 10.9], "rev-vdW-DF2": [10.6, 11.5, 12.1], "optB88-vdW": [8.2, 9.5, 10.4], "HSE06-D3(BJ)": [8.2, 9.6, 10.5], "ωB97M-V": [9.1, 10.3, 11.1], "spread": [2.4, 2.0, 1.7]}}}, "fastest_reaction_by_r²SCAN+rVV10_at_250_C": {"equation": "O–H* + RuO₄ → O–RuO₃(OH)*", "doubts": ["Some of these results are doubtful; see the notes after them."], "sort": "addition of the face's O–H to its oxo ligand", "lengths_at_its_top_Å": {"O–H, parting": 1.39, "H–O, forming": 1.07, "Ru–O, forming": 2.22}, "bader_charge_of_the_gas's_atoms_at_its_end_e": -0.1, "reaction_energy_eV": {"r²SCAN+rVV10": 0.51, "rev-vdW-DF2": 0.62, "optB88-vdW": 0.41, "HSE06-D3(BJ)": 0.64, "ωB97M-V": 0.67, "spread": "0.26 eV (51%)"}, "vibrations": "calculated", "log10_prefactor_per_second_at_250_C": 11.0, "notes_on_the_results": {"doubts": ["By r²SCAN+rVV10 at 250 °C its product mostly falls back, so its rate rests on the assumed further step, and would be higher if that is quicker."]}}}}, "inhibitor_on_the_clean_surfaces": {"Ru(0001)": {"cell": "1.01 nm², 64 atoms before the gas, 3×3 k-points and 510 eV", "whole_molecule": {"held_by": "2 bonds between its S and the face's Ru", "shortest_distances_Å": {"its S to the face's Ru": 2.3}, "bader_charge_of_the_bound_molecule_e": -0.01, "binding_energy_eV": {"r²SCAN+rVV10": -2.08, "rev-vdW-DF2": -1.77, "optB88-vdW": -1.71, "spread": "0.37 eV (18%)"}, "vibrations": "calculated", "desorption": {"log10_prefactor_per_second_at_250_C": 18.3, "log10_rate_constant_per_second": {"r²SCAN+rVV10": [-5.8, -1.2, 1.9], "rev-vdW-DF2": [-2.1, 1.8, 4.5], "optB88-vdW": [-1.4, 2.4, 4.9], "spread": [4.4, 3.6, 3.0]}}}, "fastest_reaction_by_r²SCAN+rVV10_at_250_C": {"equation": "BuSH → SBu* + H*, by S–H scission", "sort": "scission of its S–H bond", "lengths_at_its_top_Å": {"S–H, parting": 1.4}, "bader_charge_of_the_gas's_atoms_at_its_end_e": -0.54, "vibrations": "calculated", "log10_prefactor_per_second_at_250_C": 12.3}, "other_reactions": [{"equation": "BuSH → C₄H₉S* + H*, by C–H scission", "doubts": ["Some of these results are doubtful; see the notes after them."], "notes_on_the_results": {"doubts": ["Its reaction energy is that of a lower form of the product, to which no way was calculated."]}}]}, "SiO₂": {"cell": "1.45 nm², 101 atoms before the gas, 1×1 k-points and 540 eV", "whole_molecule": {"held_by": "2 hydrogen bonds between its S and the face's H", "shortest_distances_Å": {"its S to the face's H": 2.17}, "bader_charge_of_the_bound_molecule_e": 0.09, "binding_energy_eV": {"r²SCAN+rVV10": -0.94, "rev-vdW-DF2": -0.9, "optB88-vdW": -1.14, "HSE06-D3(BJ)": -1.03, "ωB97M-V": -0.94, "spread": "0.24 eV (26%)"}, "vibrations": "calculated", "desorption": {"log10_prefactor_per_second_at_250_C": 17.4, "log10_rate_constant_per_second": {"r²SCAN+rVV10": [7.6, 9.5, 10.8], "rev-vdW-DF2": [8.1, 9.9, 11.1], "optB88-vdW": [5.2, 7.5, 9.1], "HSE06-D3(BJ)": [6.5, 8.6, 10.0], "ωB97M-V": [7.6, 9.5, 10.8], "spread": [2.9, 2.4, 2.0]}}}, "fastest_reaction_by_r²SCAN+rVV10_at_250_C": {"equation": "OH* + BuSH → SBu* + H₂O", "sort": "condensation of its S–H with the face's O–H group", "lengths_at_its_top_Å": {"S–H, parting": 1.68, "Si–O, parting": 1.74, "H–O, forming": 1.16, "Si–S, forming": 2.47}, "desorption_barrier_of_the_by_product_eV": {"r²SCAN+rVV10": 0.2, "rev-vdW-DF2": 0.06, "optB88-vdW": 0.13, "HSE06-D3(BJ)": 0.06, "ωB97M-V": 0.17, "spread": "0.14 eV (70%)"}, "vibrations": "calculated", "log10_prefactor_per_second_at_250_C": 11.9}, "other_reactions": [{"equation": "BuSH → SBu* + H*, by S–H scission, opening one of the face's Si–O bonds", "notes_on_the_results": {"doubts": ["At 250 °C its product mostly falls back.", "A path with a saddle 0.12 eV lower was passed over, for its poorer product or its other stages."]}}]}}, "inhibitor_layers": {"Ru(0001)": {"form": "a layer of C₄H₉S from BuSH, held by S–Ru bonds (BuSH → C₄H₉S* + ½ H₂)", "molecules_in_the_cell": 9, "molecules_per_nm2": 5.7, "height_Å": 7.7, "bonds_to_the_face": {"S–Ru": {"for_each_molecule": 2.8, "mean_Å": 2.37}}, "share_of_the_face_hidden_from_above": 0.99, "widest_opening_from_above_Å": 0.2, "widest_opening_with_one_missing_Å": 2.3, "energy_of_adding_the_first_eV": {"r²SCAN+rVV10": -2.93, "rev-vdW-DF2": -2.64, "optB88-vdW": -2.6, "spread": "0.33 eV (11%)"}, "loss_by_heat": {"equation": "C₄H₉S* → C₄H₉* + S*", "doubts": ["Some of these results are doubtful; see the notes after them."], "reaction_energy_eV": {"r²SCAN+rVV10": 0.16, "rev-vdW-DF2": 0.11, "optB88-vdW": 0.09, "spread": "0.07 eV (44%)"}, "vibrations": "calculated and estimated", "log10_rate_of_crossing_its_top_per_molecule_per_second": {"r²SCAN+rVV10": [4.7, 6.3, 7.4], "rev-vdW-DF2": [5.4, 6.8, 7.8], "optB88-vdW": [5.0, 6.5, 7.6], "spread": [0.7, 0.5, 0.4]}, "notes_on_the_results": {"doubts": ["By r²SCAN+rVV10 at 250 °C its product mostly falls back, so its rate of crossing is an upper limit on its decomposing by this path.", "In C₄H₉S* → C₄H₉* + S* nothing was followed to the gas. Its products were reached by no joined path, and may still lie far above their lowest places. So the molecule may decompose nearly as fast as it crosses that top.", "Its reaction energy is that of a lower form of the product, to which no way was calculated.", "The layer is crowded, in that its weakest molecule gains 1.0 eV less than a lone one in r²SCAN+rVV10. Any one molecule's loss can relieve that, so a fast loss may only thin the layer.", "Some states of C₄H₉S* → C₄H₈ + SH* were found at another of the layer's molecules than its first path, so the atoms that are listed for those may be a bystander's."]}}, "loss_by_H₂": {"equation": "C₄H₉S* + H₂ → BuSH + H*", "doubts": ["Some of these results are doubtful; see the notes after them."], "note": "In r²SCAN+rVV10 its top is crossed far faster than this, and the rate is set by the escape of what leaves.", "reaction_energy_with_the_by_product_adsorbed_eV": {"r²SCAN+rVV10": 0.46, "rev-vdW-DF2": 0.58, "optB88-vdW": 0.65, "spread": "0.19 eV (41%)"}, "reaction_energy_with_the_by_product_in_the_gas_eV": {"r²SCAN+rVV10": 1.57, "rev-vdW-DF2": 1.49, "optB88-vdW": 1.74, "spread": "0.25 eV (16%)"}, "vibrations": "calculated", "log10_rate_per_molecule_per_second": {"r²SCAN+rVV10": [-9.5, -5.2, -2.9], "rev-vdW-DF2": [-7.8, -4.5, -2.4], "optB88-vdW": [-10.8, -6.9, -4.3], "spread": [3.0, 2.4, 1.9]}, "notes_on_the_results": {"doubts": ["Another proposed path, which might be lower, came to nothing in DFT.", "A stretch of its way has no located saddle, and a higher one may lie there.", "Its saddle is very loose, or another motion's.", "This is of H₂'s binding. No bound state of the whole molecule was found.", "The layer is crowded, in that its weakest molecule gains 1.0 eV less than a lone one in r²SCAN+rVV10. Any one molecule's loss can relieve that, so a fast loss may only thin the layer."]}}}, "SiO₂": {"form": "a layer of C₄H₉S from BuSH, held by S–Si bonds, in place of some of the face's OH (BuSH + OH* → C₄H₉S* + H₂O)", "molecules_in_the_cell": 5, "molecules_per_nm2": 3.4, "height_Å": 3.5, "bonds_to_the_face": {"S–Si": {"for_each_molecule": 1.0, "mean_Å": 2.11}}, "share_of_the_face_hidden_from_above": 0.94, "widest_opening_from_above_Å": 1.6, "widest_opening_with_one_missing_Å": 2.4, "face's_protons_left_in_the_cell": {"O–H": 1}, "energy_of_adding_the_first_eV": {"r²SCAN+rVV10": 0.24, "rev-vdW-DF2": 0.19, "optB88-vdW": 0.06, "HSE06-D3(BJ)": 0.06, "ωB97M-V": 0.2, "spread": "0.18 eV (75%)"}, "notes_on_the_results": {"doubts": ["By r²SCAN+rVV10 this form wouldn't be taken up in 100 s at 100 Pa and then stay for a second, between 100 and 300 °C, so the layer may not form.", "At 200 °C, with the inhibitor at 100 Pa and what it gives off at 0.1 Pa, this layer's free energy is about 1.7 eV a cell above that of the clean face, by r²SCAN+rVV10 and a lone molecule's thermal terms. So it would fill only with more of the inhibitor, or less of that gas."]}}}, "precursor_on_a_full_layer": {"Ru(0001)": {"note": "These take the layer as given, though r²SCAN+rVV10 doesn't show it to stay at 150 or 250 or 350 °C.", "doubts": ["Some of these results are doubtful; see the notes after them."], "whole_molecule": {"held_by": "the charge that it has traded with the surface, with no bond or hydrogen bond, going by distances", "shortest_distances_Å": {"its O to an inhibitor's H": 2.22}, "height_of_its_Ru_above_the_undisturbed_layer's_highest_heavy_atom_Å": 0.6, "bader_charge_of_the_bound_molecule_e": -0.7, "binding_energy_eV": {"r²SCAN+rVV10": -1.23, "rev-vdW-DF2": -0.99, "optB88-vdW": -1.19, "spread": "0.24 eV (20%)"}, "vibrations": "estimated", "desorption": {"log10_prefactor_per_second_at_250_C": 15.4, "log10_rate_constant_per_second": {"r²SCAN+rVV10": [2.1, 4.6, 6.3], "rev-vdW-DF2": [4.9, 7.0, 8.3], "optB88-vdW": [2.5, 5.0, 6.7], "spread": [2.8, 2.4, 2.0]}}}, "fastest_reaction_by_r²SCAN+rVV10_at_250_C": {"equation": "[C₄H₈S]H* + RuO₄ → [C₄H₈S]ORuO₂(OH)*, where the inhibitor's group is in square brackets", "sort": "an attack at a C–H bond of the inhibitor's, whose carbon is bonded to C", "lengths_at_its_top_Å": {"C–H, parting": 1.75, "H–O, forming": 1.01, "C–O, forming": 2.4}, "reaction_energy_eV": {"r²SCAN+rVV10": -1.82, "rev-vdW-DF2": -1.45, "optB88-vdW": -1.62, "spread": "0.37 eV (20%)"}, "vibrations": "estimated", "log10_prefactor_per_second_at_250_C": 10.9}, "note_on_the_rates": "They take the molecule to wait as the bound ion, whose coverage isn't known. An empty site's rate, which is an upper limit, has a log10 of -2.1 at 250 °C in r²SCAN+rVV10.", "notes_on_the_results": {"doubts": ["The whole precursor binds more strongly once it has entered between the inhibitors, which is listed as a reaction.", "The bound precursor is partly or wholly an ion, with no bond to the face or the layer. Such ions repel, so this binding holds only for about one to a cell, and doesn't show that they would fill the sites. No hybrid checked that transfer of charge, which semilocal functionals tend to overstate."]}}, "SiO₂": "It wasn't calculated, since this layer isn't shown to stay at any of these temperatures, by any of the methods."}, "precursor_on_a_layer_with_one_molecule_missing": {"SiO₂": "It wasn't calculated, since this layer isn't shown to stay at any of these temperatures, by any of the methods."}, "comparison": {"about": "These are calculated steps on ideal slabs, and no forecast of whether or where a film grows, even where the methods agree. A rule that we built on such steps called 22 of 50 published cases of selective deposition rightly (44%), where always saying “no selectivity” gets 25. What follows comes from the same states as the rates above. The precursor's uptake is how often an empty site gains it for at least a second. Where the bound molecule stays that long, every collision is assumed to count, less any that a calculated saddle before that state turns back. Otherwise it's the collisions times the chance of its likeliest reaction that leaves its central atom there. It has a range where a product can fall back or carry that atom off, or where the whole molecule, if it ignored its neighbours, would fill most sites but leaves within a second, as the further step that uses that state up takes a second or no time. Where r²SCAN+rVV10 has a by-product leave within that second, its calculated exit is the further step, and gives no range. By our own criterion the inhibitor stays where a lone molecule takes the layer's form within 100 s at 100 Pa, and then can't return to the gas within a second. A form that loses an H to a metal, or an acidic one to a bare metallic nitride's N or a metal's adsorbed O (whose hop to the metal is assumed), stays instead unless it's over 0.2 eV uphill in free energy, with that H adsorbed or gone as H₂ at 0.1 Pa, and always where we lack the H's energy. The layer is then taken to be complete, unless heat removes one of its molecules, or takes one over the top of a scission on a metal (other than a β hydrogen's), within a second, which may only thin it, and the precursor then has no rate. Nor has it where a form that wouldn't last crosses such a top, or loses one of two fragments other than H, sooner than it returns to the gas. Otherwise, where no form stays the surface is taken to be clean, though a few molecules may still break there, and where only another form does, whose layer wasn't calculated, the precursor has no rate. A layer is full by our own cut-off on what a further molecule gains, and a missing molecule's site is as it was before the inhibitor came. Further bonds, cross-links and reactions of a molecule's leftover ligands are left out, and only a few sorts of loss were searched. A form that has given off a by-product is assumed not to return, though on a hydroxylated oxide it might, by taking a neighbouring OH's proton.", "the_inhibitor's_fate": {"Ru(0001)": {"r²SCAN+rVV10": ["thins or decomposes", "thins or decomposes", "thins or decomposes"], "rev-vdW-DF2": ["thins or decomposes", "thins or decomposes", "thins or decomposes"], "optB88-vdW": ["thins or decomposes", "thins or decomposes", "thins or decomposes"]}, "SiO₂": {"r²SCAN+rVV10": ["reacts too slowly to stay", "reacts too slowly to stay", "reacts too slowly to stay"], "rev-vdW-DF2": ["reacts too slowly to stay", "reacts too slowly to stay", "reacts too slowly to stay"], "optB88-vdW": ["reacts too slowly to stay", "reacts too slowly to stay", "reacts too slowly to stay"], "HSE06-D3(BJ)": ["reacts too slowly to stay", "reacts too slowly to stay", "reacts too slowly to stay"], "ωB97M-V": ["reacts too slowly to stay", "reacts too slowly to stay", "reacts too slowly to stay"]}}, "log10_of_the_precursor's_uptake_on_Ru(0001)_over_that_on_SiO₂": {"without the inhibitor": {"r²SCAN+rVV10": ["11.3 to 23.4", "10.0 to 22.0", "9.1 to 21.1"], "rev-vdW-DF2": ["12.2 to 24.7", "10.7 to 23.1", "9.6 to 21.9"], "optB88-vdW": ["10.1 to 22.2", "9.0 to 21.1", "8.2 to 20.3"], "spread": [2.5, 2.0, 1.6]}}, "at_250_C": {"the inhibitor": "By r²SCAN+rVV10, on Ru(0001) the inhibitor thins or decomposes, and on SiO₂ it reacts too slowly to stay. On Ru(0001) heat breaks up a better-held molecule of the layer in very roughly 10^-6 s (C₄H₉S* → C₄H₉* + S*, +0.2 eV), though its fragments may rejoin. What that leaves can differ from the calculated gap.", "without the inhibitor": "By r²SCAN+rVV10, on Ru(0001) the precursor binds by 4.8 eV and stays, and is assumed to be taken up at every collision, which is an upper limit, as any barrier on its way in is left out. On SiO₂ the precursor is taken up by reacting (O–H* + RuO₄ → O–RuO₃(OH)*), at under 10^-10 s⁻¹, or at about 10^-6 s⁻¹ if that product, which can fall back, is used up at once. Its calculated uptake is at least tenfold faster on Ru(0001) by all 3 methods."}}, "run_times": {"about": "Measured hours of all the calculations that this pair draws on, most of which other records share. A card is a GPU.", "programs": ["dft", "dft", "PET-MAD-S 1.6.0", "dft-python", "simple-dftd3 1.7"], "r²SCAN+rVV10": {"core_hours": 2098.18}, "rev-vdW-DF2": {"core_hours": 232.01}, "optB88-vdW": {"core_hours": 286.18}, "HSE06-D3(BJ)": {"core_hours": 0.19, "card_hours": 0.12}, "ωB97M-V": {"core_hours": 0.61, "card_hours": 0.2}, "searches, and other runs": {"core_hours": 756.8, "card_hours": 0.23}}}